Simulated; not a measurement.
{"formula": "BaIn2Te4", "space_group": "I4/m", "property": "electric field gradients and quadrupole couplings", "method": {"name": "r²SCAN+rVV10", "program": "dft", "known_error": "In our tests on 74 crystals, 83 quadrupole couplings of various elements lay typically 10% from the measured ones, and within 25% four times in five, though small ones can be far off."}, "notes": ["The gradients are for atoms at rest. Vzz is the tensor's principal value of largest size. A coupling is the size of eQVzz/h, for the isotope's tabulated quadrupole moment Q (Stone, IAEA, INDC(NDS)-0833, 2021).", "Spin–orbit coupling is left out, which can move the gradients at and beside In and Te. In our tests it moved some heavy elements' by next to nothing, and Bi's in Bi₂Se₃ by over half.", "The remaining notes are on the crystal's structure and ground state.", "The gap in r²SCAN+rVV10 is typically 20 to 30% too narrow, by our tests.", "With spin–orbit coupling a gap in r²SCAN+rVV10 is usually too narrow, so it needn't be nearer the real one than the gap without."], "structure": {"cell": {"a": 8.726, "c": 6.925}, "sites": [["Ba", "2a", 0, 0, 0], ["In", "4d", 0, 0.5, 0.25], ["Te", "8h", 0.2042, 0.3481, 0]], "relaxed_in": "r²SCAN+rVV10", "starting_structure": "a calculated one from the Alexandria database"}, "values": {"sites": {"Ba": {"Vzz_1e21_V_per_m2": 16.7, "asymmetry": 0.0, "isotope": "137Ba", "quadrupole_coupling_size_MHz": 95.2, "highest_NQR_line_MHz": 47.6}, "In": {"Vzz_1e21_V_per_m2": -0.185, "asymmetry": 0.0, "Vzz_axis": "along c", "isotope": "115In", "quadrupole_coupling_size_MHz": 3.46, "highest_NQR_line_MHz": 0.577}, "Te": {"Vzz_1e21_V_per_m2": -35.2, "asymmetry": 0.0}}}, "ground_state": {"method": "r²SCAN+rVV10", "program": "dft", "energy_above_hull_meV_per_atom": 89, "magnetic_order": "none"}, "notes_on_the_results": {"notes": ["By Löwdin's projections, In's p orbital along the axis of Vzz holds 0.55 electrons, and the two across it 0.60 each on average. These counts move charge from anions to cations, so they compare only between sites with like neighbours, and to about 0.03 electron. In our tests an imbalance of under 0.2 electron followed the gradient poorly.", "The remaining notes are on the crystal's structure and ground state.", "The crystal lies 89 meV per atom above another structure of this formula, one from the Materials Project in space group Cccm."]}, "run_times": {"this_property": ["r²SCAN+rVV10 single point with electric field gradients (7 atoms, 192 k-points): 18 s on 4 vCPUs (Intel Xeon).", "r²SCAN+rVV10 single point (7 atoms, 192 k-points): 24 s on 4 vCPUs (Intel Xeon).", "Together these used 2.8 vCPU-minutes."]}}